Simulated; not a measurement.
{"formula": "LaNi2Sn2", "space_group": "P4/nmm", "property": "plasma frequency and Fermi velocity", "method": {"name": "r²SCAN", "program": "The DFT code and BoltzTraP2 26.3.1", "known_error": "In our tests on 28 metals, its plasma frequencies missed the measured ones by 13% in the median and were mostly too high, most of all in the magnets Fe and FeSn, at 1.7 and 2.6 times the measured."}, "notes": ["BoltzTraP2 interpolated the bands from 660 irreducible k-points. The sums over the Fermi surface are at 300 K, without spin–orbit coupling. The plasma frequency is Drude's, unscreened. All electrons are taken to have one mean free path λ, which isn't calculated. Correlations that make electrons heavier are left out."], "structure": {"origin_choice": 2, "cell": {"a": 4.469, "c": 10.17}, "sites": [["La", "2c", 0.25, 0.25, 0.2396], ["Ni", "2a", 0.75, 0.25, 0], ["Ni", "2c", 0.25, 0.25, 0.6266], ["Sn", "2b", 0.75, 0.25, 0.5], ["Sn", "2c", 0.25, 0.25, 0.8767]], "relaxed_in": "r²SCAN", "starting_structure": "a calculated one from the Materials Project"}, "values": {"plasma_frequency_eV": 4.31, "rms_fermi_velocity_1e5_m_per_s": 4.82, "resistivity_times_mean_free_path_1e-16_ohm_m2": 13.4, "lowest_plasma_frequency_eV": 3.74, "highest_plasma_frequency_eV": 4.57, "resistivity_times_mean_free_path_along_best_axis_1e-16_ohm_m2": 11.7, "resistivity_times_mean_free_path_along_worst_axis_1e-16_ohm_m2": 18.7}, "ground_state": {"method": "r²SCAN", "program": "dft", "energy_above_hull_meV_per_atom": 0, "magnetic_order": "none"}, "notes_on_the_results": {"notes": ["The plasma frequency is 4.57 eV in the ab plane and 3.74 along c, with a root mean square of 4.31.", "The resistivity times λ is 11.7 × 10⁻¹⁶ Ω m² in the ab plane and 18.7 along c, with a harmonic mean of 13.4."]}, "run_times": {"this_property": ["r²SCAN single point with band energies (10 atoms, 256 k-points, bands at 50 k-points): 13 s on 4 vCPUs (AMD EPYC).", "r²SCAN single point with band energies, 6 runs (10 atoms, 256 k-points): from 13 s (bands at 115 k-points) to 21 s (bands at 660 k-points) on 16 vCPUs (AMD EPYC), summing to 1.7 min.", "BoltzTraP2, band interpolation and Boltzmann transport, 4 runs (10 atoms, 8 bands): from 4 s (50 irreducible k-points) to 8 s (660 irreducible k-points) on 4 vCPUs (AMD EPYC), summing to 23 s.", "Together these used 30 vCPU-minutes."]}}